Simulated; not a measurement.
{"formula": "KLiY2Se4", "space_group": "Cmcm", "property": "Bader charges", "method": {"name": "r²SCAN+rVV10, with Bader's analysis of the density", "program": "our DFT code", "known_error": "In our tests on over 100 crystals, our DFT code's and VASP's mean charges of an element differed by 0.01 e in the median, and by about 0.3 e at most, in perchlorates, where our DFT code's match a calculation with all the electrons."}, "notes": ["Sites are numbered by element in the order of the structure's list, and are given only where an element's atoms differ by 0.05 e or more.", "A Bader charge is not an oxidation state: in a salt it's usually smaller, and in an alloy it also counts how the atoms share the space.", "Our own script averages the atoms' charges, and gives any maximum of the density on a bond between two like atoms of a non-metal or metalloid to those atoms.", "The remaining notes are on the crystal's structure and ground state.", "The gap in r²SCAN+rVV10 is typically 20 to 30% too narrow, by our tests."], "values": {"mean_charges_e": {"K": 0.82, "Li": 0.86, "Y": 1.97, "Se": -1.41}, "charges_of_unlike_sites_e": {"Se1": -1.39, "Se2": -1.46, "Se3": -1.39}, "mean_basin_volumes_Å3": {"K": 20.9, "Li": 3.4, "Y": 15.3, "Se": 37.9}}, "structure": {"cell": {"a": 4.156, "b": 13.786, "c": 14.434}, "sites": [["K", "4c", 0, 0.11, 0.25], ["Li", "4c", 0, 0.8356, 0.25], ["Y", "8f", 0, 0.3658, 0.0624], ["Se", "4a", 0, 0, 0], ["Se", "4c", 0, 0.4314, 0.25], ["Se", "8f", 0, 0.2662, 0.6099]], "relaxed_in": "r²SCAN+rVV10", "starting_structure": "a calculated one from the Alexandria database"}, "ground_state": {"method": "r²SCAN+rVV10", "program": "our DFT code", "energy_above_hull_meV_per_atom": 26, "magnetic_order": "none"}, "run_times": {"this_property": ["Our DFT code, r²SCAN+rVV10 single point with Bader charges (16 atoms, 96 k-points): 27 s on 16 vCPUs (Intel Xeon)."]}}